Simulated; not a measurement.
{"material": "GaN with In on 16.7% of the cation sites, stress-free", "wanted": "its permittivity, stiffness and piezoelectric constants", "series": ["GaN with 8 X on cation sites, in a cell of 48 formula units, stress-free: the element X changes", "Wurtzites with 8 In on cation sites, in a cell of 48 formula units, stress-free: the host changes", "GaN with n In on cation sites, in a cell of 48 formula units, stress-free: the number n changes"], "method": "Plane-wave PAW DFT in our DFT code, at 0 K, in a neutral periodic cell of 48 formula units, Ga40In8N48, with a smooth cutoff centred at 570 eV (510 in HSE06). Structures were searched with the learned potential PET-MAD, and relaxed on the forces of r²SCAN+rVV10. The cations are in one fixed quasi-random arrangement. The cell's a and c are relaxed, and it keeps its hexagonal shape. Values in r²SCAN, PBEsol, LDA and HSE06 are each relaxed again in that functional, on its own lattice. Gaps are between the last filled and the first empty level on four k-points that include Γ, after a search for lower electronic states. Optical permittivities and Born charges are by perturbation theory, on k-points that our DFT code refines. The ions' harmonic response, the stiffness and the Berry phases are by finite differences on a shifted 2×2×2 k-mesh, and in HSE06 on those four points.", "definitions": "Permittivities are relative and at fixed strain, stiffnesses are at fixed field, and piezoelectric constants are the proper ones. All are those of one domain, with no part from moving walls, hopping defects or a change of phase. Axis 3 is c, from a cation to the anion that it bonds along c, and the tensors are averaged about it. d33f = e33/C33 and e31f = e31 − e33·C13/C33 are a clamped film's, kt² = e33²/(e33² + ε₀·ε33·C33), and the sound speed is the longitudinal one at open circuit. The effective polar frequency is that at which one vibration with all the Born charges' strength would give the ions' part of the permittivity. The shifts are means along axis 3, for a field or a strain along it, and linearity is tested only there. Coordinations are Hoppe's effective ones.", "known_errors": ["Mean errors of r²SCAN+rVV10 against measurements at room temperature, with marks that were set beforehand: undoped wurtzites' stiffness, 5% on 15 values (mark 10%); undoped wurtzites' piezoelectric constants, 17% on 6 values (mark 20%); undoped wurtzites' static permittivity, 8% on 5 values (mark 15%); d33 in wurtzite alloys other than AlScN, 57% on 4 values (mark 30%), which misses; their gain in d33, 37% on 6 changes with doping (mark 50%); wurtzites' optical permittivity, 12% on 11 values (mark 10%) and 37% on 5 changes with doping (mark 50%), which misses.", "For GaN alone, the sizes were off by these amounts: static permittivity +0 to +1% (2 values); stiffness −2 to +5% (5 values); optical permittivity +1% (1 value).", "Most alloys' measured values are films' or resonators', and laboratories differ by up to about half, so that error may not all be the method's. Strained films, GaN's piezoelectric constants and hosts other than AlN, GaN and ZnO weren't checked against measurements.", "Against denser k-meshes, in three alloys, the semilocal permittivities, stiffnesses and e33 moved by 0.2% at most, and the shears' e by under 2%.", "In 8 polar cells VASP, along our DFT code's patterns of shifts, differed on average by 12.6% in the ions' part of ε33, 1.2% in e33 and 0.3% in C33.", "In 12 nitride alloys, the standard deviation between two or three quasi-random arrangements was 0 to 8% in e33, 1 to 12% in d33f and 0 to 5% in ε33."], "phases": {"wurtzite": {"static_permittivity_33": {"r²SCAN+rVV10": 11.2, "r²SCAN": 11.3, "PBEsol": 11.96, "LDA": 11.4, "HSE06": 10.82}, "static_permittivity_11": {"r²SCAN+rVV10": 10.1, "r²SCAN": 10.18, "PBEsol": 10.78, "LDA": 10.32, "HSE06": 9.71}, "optical_permittivity_33": {"r²SCAN+rVV10": 5.9, "r²SCAN": 5.9, "PBEsol": 6.5, "LDA": 6.24, "HSE06": 5.48}, "optical_permittivity_11": {"r²SCAN+rVV10": 5.73, "r²SCAN": 5.72, "PBEsol": 6.29, "LDA": 6.05, "HSE06": 5.33}, "e33_C_per_m2": {"r²SCAN+rVV10": 0.89, "r²SCAN": 0.83, "PBEsol": 0.84, "LDA": 0.9, "HSE06": 0.85}, "e31_C_per_m2": {"r²SCAN+rVV10": -0.48, "r²SCAN": -0.45, "PBEsol": -0.46, "LDA": -0.5, "HSE06": -0.45}, "e15_C_per_m2": {"r²SCAN+rVV10": -0.34, "r²SCAN": -0.31, "PBEsol": -0.32, "LDA": -0.35, "HSE06": -0.32}, "d33_pm_per_V": {"r²SCAN+rVV10": 3.5, "r²SCAN": 3.2, "PBEsol": 3.4, "LDA": 3.4, "HSE06": 3.2}, "d31_pm_per_V": {"r²SCAN+rVV10": -1.8, "r²SCAN": -1.7, "PBEsol": -1.8, "LDA": -1.8, "HSE06": -1.7}, "d15_pm_per_V": {"r²SCAN+rVV10": -3.9, "r²SCAN": -3.6, "PBEsol": -3.9, "LDA": -4.1, "HSE06": -3.5}, "d33f_pm_per_V": {"r²SCAN+rVV10": 2.47, "r²SCAN": 2.31, "PBEsol": 2.44, "LDA": 2.45, "HSE06": 2.35}, "e31f_C_per_m2": {"r²SCAN+rVV10": -0.73, "r²SCAN": -0.67, "PBEsol": -0.69, "LDA": -0.75, "HSE06": -0.68}, "thickness_coupling_kt2_percent": {"r²SCAN+rVV10": 2.2, "r²SCAN": 1.9, "PBEsol": 1.9, "LDA": 2.1, "HSE06": 2.1}, "C33_GPa": {"r²SCAN+rVV10": 362, "r²SCAN": 358, "PBEsol": 344, "LDA": 369, "HSE06": 363}, "C11_GPa": {"r²SCAN+rVV10": 332, "r²SCAN": 329, "PBEsol": 314, "LDA": 334, "HSE06": 336}, "C12_GPa": {"r²SCAN+rVV10": 133, "r²SCAN": 128, "PBEsol": 124, "LDA": 134, "HSE06": 129}, "C13_GPa": {"r²SCAN+rVV10": 100, "r²SCAN": 96, "PBEsol": 94, "LDA": 102, "HSE06": 98}, "C44_GPa": {"r²SCAN+rVV10": 86, "r²SCAN": 87, "PBEsol": 82, "LDA": 86, "HSE06": 90}, "sound_speed_along_c_km_per_s": {"r²SCAN+rVV10": 7.64, "r²SCAN": 7.6, "PBEsol": 7.45, "LDA": 7.61, "HSE06": 7.65}, "gap_eV": {"r²SCAN+rVV10": 1.77, "r²SCAN": 1.77, "PBEsol": 1.34, "LDA": 1.54, "HSE06": 2.61}, "lattice_constants_A": {"r²SCAN+rVV10": [3.236, 5.26], "r²SCAN": [3.244, 5.272], "PBEsol": [3.241, 5.271], "LDA": [3.211, 5.225], "HSE06": [3.243, 5.263]}, "what_explains_them_in_r²SCAN+rVV10": {"c_over_a": 1.625, "mean_u": 0.3773, "least_and_most_buckling_of_a_column_A": [0.48, 0.71], "volume_per_cation_site_A3": 23.86, "density_g_per_cm3": 6.351, "by_element": {"Ga": {"coordination": 4.0, "bond_A": 1.953, "bader_charge_e": 1.66, "born_charge_11_33_e": [2.66, 2.79], "shift_against_N_pm_per_MV_per_cm": 0.24, "shift_against_N_pm_per_percent_of_strain": 0.79}, "In": {"coordination": 4.0, "bond_A": 2.12, "bader_charge_e": 1.57, "born_charge_11_33_e": [2.76, 2.95], "shift_against_N_pm_per_MV_per_cm": 0.31, "shift_against_N_pm_per_percent_of_strain": 1.56}, "N": {"coordination": 3.9, "bond_A": 1.97, "bader_charge_e": -1.65, "born_charge_11_33_e": [-2.68, -2.82]}}, "effective_polar_frequency_11_33_per_cm": [536, 512], "ions'_part_of_the_permittivity_33": {"linear": 5.3, "between fields of ±1 MV/cm": 5.3}, "with_the_ions_clamped": {"e33_C_per_m2": -0.86, "C33_GPa": 433}, "ions'_part_of_e33_C_per_m2": {"linear": 1.75, "between strains of ±0.5%": 1.75}}}}, "changes": {"from": "GaN, stress-free", "the wurtzite phase's static permittivity along c": {"r²SCAN+rVV10": 0.66, "r²SCAN": 0.67, "PBEsol": 0.77, "LDA": 0.7, "HSE06": 0.54, "methods_agree_on_the_sign": "yes"}, "the wurtzite phase's e33, in C/m²": {"r²SCAN+rVV10": 0.1, "r²SCAN": 0.1, "PBEsol": 0.09, "LDA": 0.09, "HSE06": 0.08, "methods_agree_on_the_sign": "yes"}, "the wurtzite phase's d33 with its plane clamped, in pm/V": {"r²SCAN+rVV10": 0.51, "r²SCAN": 0.49, "PBEsol": 0.48, "LDA": 0.47, "HSE06": 0.43, "methods_agree_on_the_sign": "yes"}, "the wurtzite phase's thickness coupling kt², in %": {"r²SCAN+rVV10": 0.6, "r²SCAN": 0.5, "PBEsol": 0.4, "LDA": 0.4, "HSE06": 0.5, "methods_agree_on_the_sign": "yes"}, "the wurtzite phase's C33, in GPa": {"r²SCAN+rVV10": -42, "r²SCAN": -41, "PBEsol": -38, "LDA": -40, "HSE06": -38, "methods_agree_on_the_sign": "yes"}}, "r²SCAN+rVV10_structure_of_the_wurtzite_phase": {"cell_A": [[9.709, 0.0, 0.0], [0.0, 11.211, 0.0], [0.0, 0.0, 10.521]], "fractional_positions": {"Ga": "0.0014 0.0005 0.9994; 0.1646 0.2481 0.9992; 0.9996 0.1635 0.2488; 0.1628 0.4116 0.2472; 0.9962 0.0006 0.4994; 0.1614 0.2499 0.4991; 0.9987 0.1664 0.7493; 0.1609 0.4117 0.7531; 0.0029 0.5016 0.9970; 0.1621 0.7524 0.0009; 0.0019 0.6702 0.2496; 0.1621 0.9204 0.2465; 0.9978 0.5002 0.5037; 0.1587 0.7543 0.5003; 0.9979 0.6670 0.7497; 0.1607 0.9202 0.7531; 0.3302 0.9999 0.0001; 0.4995 0.2498 0.0031; 0.3308 0.1691 0.2465; 0.5019 0.4082 0.2477; 0.5036 0.2469 0.4960; 0.3309 0.1642 0.7523; 0.3301 0.4953 0.0057; 0.4994 0.7509 0.9978; 0.5005 0.9224 0.2509; 0.5060 0.7537 0.5052; 0.5014 0.9197 0.7504; 0.8344 0.2510 0.9961; 0.6687 0.1637 0.2530; 0.6719 0.9990 0.5002; 0.8342 0.2488 0.5033; 0.6687 0.1650 0.7463; 0.8371 0.4174 0.7511; 0.6662 0.5003 0.9978; 0.8389 0.7492 0.9970; 0.8378 0.9179 0.2524; 0.6717 0.4997 0.5053; 0.8356 0.7497 0.5034; 0.6727 0.6704 0.7511; 0.8374 0.9161 0.7469", "In": "0.3314 0.0014 0.4985; 0.5026 0.4100 0.7521; 0.3310 0.6690 0.2469; 0.3313 0.4968 0.4938; 0.3298 0.6709 0.7529; 0.6685 0.0004 0.9992; 0.8370 0.4142 0.2499; 0.6687 0.6702 0.2507", "N": "0.9988 0.0019 0.1858; 0.1626 0.2475 0.1854; 0.9975 0.1651 0.4371; 0.1489 0.4104 0.4318; 0.9989 0.0033 0.6862; 0.1650 0.2472 0.6876; 0.9994 0.1659 0.9360; 0.1654 0.4135 0.9396; 0.0125 0.5085 0.1818; 0.1544 0.7597 0.1840; 0.9983 0.6644 0.4376; 0.1518 0.9142 0.4313; 0.0013 0.5006 0.6905; 0.1510 0.7598 0.6853; 0.0021 0.6654 0.9351; 0.1654 0.9176 0.9394; 0.3315 0.0025 0.1897; 0.5022 0.2430 0.1890; 0.3312 0.1812 0.4315; 0.5166 0.4108 0.4350; 0.3302 0.9981 0.7006; 0.4989 0.2329 0.6807; 0.3330 0.1672 0.9400; 0.4979 0.4162 0.9527; 0.3328 0.4849 0.1925; 0.5008 0.7664 0.1793; 0.3332 0.6825 0.4508; 0.5131 0.9137 0.4359; 0.3199 0.4923 0.6936; 0.5128 0.7569 0.6894; 0.3302 0.6640 0.9572; 0.4879 0.9126 0.9339; 0.6699 0.9994 0.2009; 0.8336 0.2364 0.1817; 0.6706 0.1648 0.4397; 0.8344 0.4152 0.4520; 0.6703 0.9991 0.6893; 0.8338 0.2510 0.6898; 0.6657 0.1797 0.9311; 0.8354 0.4184 0.9393; 0.6559 0.4946 0.1802; 0.8463 0.7575 0.1824; 0.6688 0.6655 0.4524; 0.8347 0.9142 0.4397; 0.6784 0.5062 0.6901; 0.8361 0.7513 0.6888; 0.6681 0.6679 0.9391; 0.8468 0.9110 0.9316"}}, "run_times": ["one phase's search with PET-MAD, and its r²SCAN+rVV10 relaxations in our DFT code, 2 runs (96 atoms): 154 to 179 s each on 4 vCPUs (AMD EPYC).", "r²SCAN+rVV10 relaxations and responses to fields and strains, for 1 phase, in our DFT code (96 atoms): 107 s on one H200.", "the phases relaxed again in r²SCAN, in our DFT code, with steps from PET-MAD (96 atoms): 51 s on 4 vCPUs (AMD EPYC).", "r²SCAN relaxations and responses to fields and strains, for 1 phase, in our DFT code (96 atoms): 82 s on one H100.", "the phases relaxed again in PBEsol, in our DFT code, with steps from PET-MAD (96 atoms): 38 s on 4 vCPUs (AMD EPYC).", "PBEsol relaxations and responses to fields and strains, for 1 phase, in our DFT code (96 atoms): 73 s on one H200.", "the phases relaxed again in LDA, in our DFT code, with steps from PET-MAD (96 atoms): 51 s on 4 vCPUs (AMD EPYC).", "LDA relaxations and responses to fields and strains, for 1 phase, in our DFT code (96 atoms): 55 s on one H200.", "HSE06 relaxations and responses to fields and strains, for 1 phase, in our DFT code (96 atoms): 212 s on one H200."]}